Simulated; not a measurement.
{"formula": "Ti3PdO", "space_group": "Pm-3m", "property": "optical response and colour of a metal", "method": {"name": "r²SCAN", "program": "dft", "known_error": "In our tests on 21 metals, its reflectance near 633 nm missed the measured one by 4 percentage points in the median, but by 19 to 28 in copper, TiN and AuAl₂, and in an earlier test by 38 in VN."}, "notes": ["The spectrum is that of independent particles, without local fields or spin–orbit coupling. The free electrons' damping isn't calculated, but taken as 0.1 eV. The transitions between bands are smeared by 0.1 eV, and their lifetimes, which would smooth peaks and dips, are left out.", "A reflectance is a flat surface's at normal incidence, and the colour is that of its mirror reflection in daylight. They and ε are means over polarisations. The film is free-standing and has that mean ε, and the sunlight is AM1.5G. The sphere is far smaller than the wavelength, and a value for a range is a mean over photon energy. The dip is the lowest clear local minimum from 390 to 750 nm, and its place is only rough.", "These are the figures of the magnetic order that is given, and can change much with that order. The plasma energy and colour can be far off if the moments are false.", "The lowest plasmon is taken as the first energy at which ε₁ rises through zero with an ε₂ under 2, or under 5 if that zero is sharp. The strongest peak of energy loss can lie far higher. Over 8 eV ε₁ often grazes zero, so the plasmon can be many eV wide, and another zero could have counted. Its energy hasn't been tested against measurement."], "caution": "The crystal's structure or ground state is in some doubt; see the notes after the results.", "structure": {"cell": {"a": 4.082}, "sites": [["Ti", "3c", 0, 0.5, 0.5], ["Pd", "1a", 0, 0, 0], ["O", "1b", 0.5, 0.5, 0.5]], "relaxed_in": "r²SCAN", "starting_structure": "a calculated one from the Alexandria database"}, "values": {"unscreened_plasma_energy_of_free_electrons_eV": 3.52, "lowest_plasmon_eV": 8.73, "interband_onset_eV": null, "reflectance_percent": {"450 nm": 40, "550 nm": 59, "633 nm": 53, "650 nm": 54}, "permittivity_at_633_nm": {"ε1": 0.54, "ε2": 19}, "dip_in_reflectance": {"wavelength_nm": 450, "reflectance_percent": 40}, "interband_ε2": {"0.5 eV": 60, "0.75 eV": 42, "1 eV": 35, "1.25 eV": 32, "1.5 eV": 31, "2 eV": 20, "3 eV": 15, "5 eV": 7.9}, "colour_CIELAB": {"L*": 80, "a*": -9, "b*": 13, "C*": 16}, "sunlight_absorbed_by_an_opaque_piece_percent": 42, "daylight_through_a_10_nm_film_percent": 22, "absorption_of_a_small_sphere_in_water_um2_per_um3": {"400 to 700 nm": 16, "700 to 1350 nm": 4.8}, "mean_interband_ε2_from_800_to_2500_nm": 39}, "ground_state": {"method": "r²SCAN", "program": "dft", "energy_above_hull_meV_per_atom": 37, "magnetic_order": "ferromagnetic"}, "notes_on_the_results": {"notes": ["The mean ε₁ first rises through zero at 0.89 eV, but with an ε₂ of 36 that is too damped to count as a plasmon. The lowest zero that is sharp, or has little loss, is the plasmon at 8.73 eV.", "Up to 8 eV, the mean ε₂ of the transitions between bands has local peaks of 15 at 3.0 eV and 9.6 at 5.4 eV. It is already over 1 at 0.3 eV, the lowest energy that is looked at, so no onset is given. A clear window, in which it stays under 1 just above the plasmon, is looked for only where the plasmon lies under 5 eV.", "Between 0.5 and 5 eV, a small sphere of it in water absorbs with its most prominent peak at 2.64 eV, where its cross-section for each volume is 27 μm² per μm³ and ε is −1.2 + 10i. By 5 eV that cross-section has risen further, to 58. The sphere's plasmon needs ε₁ near −3.5 and a small ε₂.", "The remaining notes are on the crystal's structure and ground state.", "Another structure of this formula, one from the Materials Project in space group I4/mcm, lies 17 meV per atom below the crystal.", "DFT often gives a metal weak moments that the real one lacks, so this one's may not be real."]}, "run_times": {"this_property": ["r²SCAN single point with independent-particle optics (5 atoms, 12×12×12 k-mesh, 73 bands, k·p interpolation between the k-points, spin-polarised): 72 s on 4 vCPUs (Intel Xeon)."]}}